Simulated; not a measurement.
{"material": "amorphous SiTiO₄ on monolayer WS₂", "family": "amorphous insulators on monolayer channels", "design": {"channel": "WS2", "host": "Si", "guest": "Ti", "share": 0.5, "nitrogen": 0}, "what": "one cell of amorphous SiTiO₄", "formula": "Ti18O72Si18", "method": "Quenched from the melt with the learned potential PET-MAD, which also gave the vibrations, and relaxed with its cell in r²SCAN (our DFT code). The gap with vibrations is from one snapshot, so its difference from the gap at rest is noisy. A gap is at Γ. It passes over one filled level for every 20 anions, and up to as many empty ones that are spread over fewer than ten atoms. The optical permittivity is from r²SCAN in VASP.", "check_against_measurements": {"summary": "This method failed its check, against 20 barriers for holes by photoemission on MoS₂ and WS₂ of one or more layers. A change of insulator was 1.31 eV off (root mean square), where 0.5 was allowed and predicting no change gives 1.28. The values were 1.0 eV off, and the worst, one each of TiO₂ and ZnO, 2.5 eV. Three changes of channel on silica were 0.95 eV off, against 0.57. Six conduction edges by internal photoemission were from 0.4 eV too low to 1.4 eV too high. These figures are from before hydrogen was tethered to the anions in the melt. The channel's gap, which the barrier for electrons subtracts, is unchecked, as are the density, the permittivity and the bonds.", "properties": {}}, "caveats": ["By our own rule, a cell is partly crystallised if its cations' strongest Bragg peak is over half a perfect crystal's. Glassy ones have 0.15 to 0.4 of it, and some lie between.", "The hybrid's gaps of these glasses can miss those of real films by about 2 eV either way. Silica's is 9.9 eV against a measured 8.9 (Afanas'ev and Stesmans, 2000)."], "quench_ps": 13.8, "partly_crystallised": false, "density_g_cm3": 2.595, "optical_permittivity_zz": 2.898, "gap_ev": {"r2scan": 3.753, "hse06": 5.182, "dielectric_dependent_pbe0": 6.914, "dielectric_dependent_pbe0_with_vibrations": 6.454}, "cations": {"Si": {"anions_around": 4.0, "median_bond_angstrom": 1.622}, "Ti": {"anions_around": 4.667, "median_bond_angstrom": 1.836}}, "largest_force_left_ev_angstrom": 0.051, "structure_from_learned_potential": {"lattice_angstrom": [[11.811, 0.0, 0.0], [0.0, 11.811, 0.0], [0.0, 0.0, 11.811]], "sites_fractional": [["O", 0.9474, 0.4137, 0.5122], ["Si", 0.9776, 0.7651, 0.1267], ["O", 0.1089, 0.6678, 0.6224], ["O", 0.0647, 0.3086, 0.8807], ["Ti", 0.363, 0.722, 0.0886], ["Si", 0.2137, 0.2262, 0.6729], ["O", 0.6956, 0.3754, 0.0905], ["O", 0.8582, 0.9461, 0.3788], ["Si", 0.0261, 0.1142, 0.0742], ["O", 0.519, 0.7457, 0.0539], ["O", 0.5335, 0.6574, 0.4115], ["O", 0.6394, 0.7965, 0.2594], ["Ti", 0.5922, 0.3921, 0.633], ["O", 0.8558, 0.83, 0.1395], ["O", 0.6657, 0.846, 0.5367], ["O", 0.0436, 0.815, 0.2382], ["Si", 0.6419, 0.6769, 0.3276], ["Si", 0.7545, 0.7377, 0.5344], ["O", 0.5236, 0.9781, 0.3695], ["O", 0.8343, 0.2136, 0.5685], ["O", 0.8397, 0.3252, 0.8675], ["O", 0.2508, 0.3379, 0.7488], ["O", 0.8299, 0.2995, 0.3619], ["O", 0.4813, 0.885, 0.8366], ["O", 0.4739, 0.4615, 0.0557], ["Si", 0.3294, 0.1651, 0.4422], ["Ti", 0.0302, 0.6121, 0.7429], ["O", 0.7301, 0.0833, 0.7102], ["O", 0.1559, 0.4751, 0.5166], ["O", 0.53, 0.0374, 0.6262], ["O", 0.4809, 0.4884, 0.5831], ["O", 0.1877, 0.8702, 0.8424], ["O", 0.5404, 0.9752, 0.0361], ["Ti", 0.1732, 0.7524, 0.9388], ["Ti", 0.5965, 0.0978, 0.3024], ["Ti", 0.5919, 0.4598, 0.1582], ["O", 0.2354, 0.8242, 0.3447], ["O", 0.0536, 0.8848, 0.4534], ["O", 0.6768, 0.3607, 0.5094], ["O", 0.8778, 0.7953, 0.5495], ["Ti", 0.2094, 0.0204, 0.8767], ["O", 0.9367, 0.1545, 0.7609], ["Si", 0.4836, 0.9987, 0.9145], ["O", 0.6506, 0.5817, 0.2287], ["O", 0.4595, 0.2, 0.4088], ["O", 0.5678, 0.2484, 0.6862], ["O", 0.5236, 0.3943, 0.2802], ["O", 0.3152, 0.5835, 0.1363], ["Ti", 0.8049, 0.4178, 0.9877], ["Si", 0.9392, 0.3784, 0.3786], ["O", 0.6132, 0.6813, 0.8411], ["Ti", 0.5431, 0.9289, 0.5208], ["Ti", 0.1654, 0.4179, 0.8501], ["Si", 0.3387, 0.4597, 0.0798], ["O", 0.0327, 0.7829, 0.0024], ["O", 0.3017, 0.1932, 0.5725], ["Ti", 0.447, 0.6329, 0.5421], ["Ti", 0.1579, 0.31, 0.2368], ["O", 0.5092, 0.1755, 0.1989], ["Si", 0.7537, 0.2569, 0.4667], ["O", 0.4442, 0.6999, 0.6838], ["O", 0.8898, 0.6432, 0.7696], ["Ti", 0.8399, 0.9573, 0.2265], ["Ti", 0.4268, 0.2806, 0.2714], ["O", 0.9349, 0.169, 0.9879], ["O", 0.234, 0.7997, 0.0727], ["O", 0.4142, 0.8464, 0.2105], ["Ti", 0.5556, 0.8603, 0.1438], ["Si", 0.9253, 0.9119, 0.4951], ["O", 0.0495, 0.4573, 0.7109], ["O", 0.3155, 0.3541, 0.1696], ["Si", 0.1031, 0.7967, 0.3594], ["O", 0.2715, 0.2492, 0.346], ["O", 0.1131, 0.0439, 0.9935], ["O", 0.6721, 0.4625, 0.7396], ["Ti", 0.7296, 0.6002, 0.7831], ["Si", 0.5961, 0.1184, 0.7174], ["O", 0.3429, 0.6959, 0.9272], ["Si", 0.9877, 0.5006, 0.1739], ["Si", 0.9437, 0.2381, 0.87], ["Si", 0.063, 0.3997, 0.5839], ["O", 0.301, 0.6337, 0.4985], ["O", 0.9268, 0.4853, 0.2962], ["O", 0.1275, 0.5999, 0.8658], ["O", 0.0515, 0.3063, 0.3471], ["Si", 0.1674, 0.6129, 0.5102], ["O", 0.1943, 0.1183, 0.7551], ["O", 0.0986, 0.6661, 0.403], ["Ti", 0.4714, 0.7334, 0.8301], ["O", 0.7524, 0.6793, 0.4097], ["O", 0.4189, 0.8421, 0.4966], ["O", 0.5514, 0.0947, 0.8442], ["O", 0.9511, 0.0457, 0.1667], ["Si", 0.8541, 0.1132, 0.6586], ["O", 0.9149, 0.0092, 0.5918], ["O", 0.3509, 0.0377, 0.9281], ["O", 0.6951, 0.0161, 0.2118], ["O", 0.9744, 0.6308, 0.143], ["O", 0.6836, 0.1513, 0.4145], ["O", 0.7705, 0.5492, 0.9331], ["O", 0.7166, 0.6538, 0.6317], ["Ti", 0.363, 0.8991, 0.3609], ["O", 0.1004, 0.27, 0.6051], ["O", 0.1157, 0.4506, 0.186], ["O", 0.1048, 0.2063, 0.1406], ["O", 0.9305, 0.4267, 0.0748], ["O", 0.2616, 0.4337, 0.9686], ["O", 0.3044, 0.0361, 0.406]]}, "structure_after_r2scan": {"lattice_angstrom": [[12.345, 0.298, -0.094], [0.298, 11.749, -0.277], [-0.094, -0.277, 11.129]], "sites_fractional": [["O", 0.9306, 0.375, 0.5149], ["Si", 0.9981, 0.7653, 0.1338], ["O", 0.0918, 0.6504, 0.6202], ["O", 0.0655, 0.3186, 0.8893], ["Ti", 0.3587, 0.7172, 0.0829], ["Si", 0.2085, 0.2115, 0.6728], ["O", 0.6981, 0.3723, 0.094], ["O", 0.8743, 0.9728, 0.3778], ["Si", 0.0552, 0.1216, 0.074], ["O", 0.4967, 0.761, 0.0338], ["O", 0.4929, 0.6643, 0.4148], ["O", 0.6163, 0.7641, 0.2523], ["Ti", 0.615, 0.3975, 0.636], ["O", 0.891, 0.8527, 0.1387], ["O", 0.6644, 0.8924, 0.4992], ["O", 0.0805, 0.8146, 0.2387], ["Si", 0.607, 0.6582, 0.342], ["Si", 0.7309, 0.7735, 0.5372], ["O", 0.5492, 0.9846, 0.2837], ["O", 0.8109, 0.1786, 0.5548], ["O", 0.8447, 0.3327, 0.8752], ["O", 0.2443, 0.3295, 0.7431], ["O", 0.8163, 0.2727, 0.3449], ["O", 0.5146, 0.8816, 0.8416], ["O", 0.472, 0.4398, 0.0718], ["Si", 0.3149, 0.1532, 0.4351], ["Ti", 0.0203, 0.5995, 0.7454], ["O", 0.7477, 0.0955, 0.752], ["O", 0.1246, 0.4527, 0.495], ["O", 0.574, 0.0894, 0.6126], ["O", 0.4939, 0.4849, 0.6046], ["O", 0.1964, 0.8602, 0.8267], ["O", 0.5492, 0.993, 0.0589], ["Ti", 0.1829, 0.7441, 0.9252], ["Ti", 0.6149, 0.0967, 0.2087], ["Ti", 0.5808, 0.4138, 0.1806], ["O", 0.2425, 0.8118, 0.4053], ["O", 0.0466, 0.8684, 0.4701], ["O", 0.6587, 0.3305, 0.4944], ["O", 0.8579, 0.7955, 0.5182], ["Ti", 0.2263, 0.0071, 0.8756], ["O", 0.945, 0.1731, 0.7497], ["Si", 0.4976, 0.0002, 0.9196], ["O", 0.6238, 0.546, 0.2533], ["O", 0.4421, 0.1683, 0.4054], ["O", 0.6074, 0.2796, 0.7369], ["O", 0.4865, 0.4067, 0.33], ["O", 0.3192, 0.5841, 0.1435], ["Ti", 0.7972, 0.433, 0.9952], ["Si", 0.9197, 0.3512, 0.3698], ["O", 0.5847, 0.6411, 0.8315], ["Ti", 0.5709, 0.0095, 0.4698], ["Ti", 0.1666, 0.4164, 0.8547], ["Si", 0.3411, 0.4537, 0.0912], ["O", 0.0477, 0.7582, 0.0001], ["O", 0.2974, 0.1596, 0.5775], ["Ti", 0.4264, 0.6137, 0.5504], ["Ti", 0.1547, 0.3185, 0.2488], ["O", 0.5378, 0.2358, 0.1904], ["Si", 0.7376, 0.2254, 0.4458], ["O", 0.4243, 0.7128, 0.6768], ["O", 0.887, 0.6452, 0.7718], ["Ti", 0.877, 0.99, 0.2172], ["Ti", 0.4186, 0.2883, 0.2929], ["O", 0.9579, 0.1696, 0.9884], ["O", 0.238, 0.8043, 0.0659], ["O", 0.3987, 0.8333, 0.2194], ["Ti", 0.5348, 0.8567, 0.1616], ["Si", 0.9217, 0.9085, 0.4959], ["O", 0.039, 0.4445, 0.7077], ["O", 0.3105, 0.3575, 0.185], ["Si", 0.1162, 0.7879, 0.3749], ["O", 0.2647, 0.2649, 0.3672], ["O", 0.1341, 0.0327, 0.9969], ["O", 0.7191, 0.4913, 0.6872], ["Ti", 0.7314, 0.6204, 0.778], ["Si", 0.6207, 0.1415, 0.7403], ["O", 0.3375, 0.6809, 0.9148], ["Si", 0.9777, 0.5084, 0.1913], ["Si", 0.9526, 0.2502, 0.8742], ["Si", 0.0496, 0.377, 0.5759], ["O", 0.285, 0.5862, 0.518], ["O", 0.9081, 0.4714, 0.3054], ["O", 0.1324, 0.5853, 0.8613], ["O", 0.0323, 0.2852, 0.3277], ["Si", 0.1555, 0.5863, 0.5067], ["O", 0.1911, 0.1116, 0.7643], ["O", 0.1079, 0.6522, 0.3915], ["Ti", 0.4716, 0.7337, 0.8357], ["O", 0.7027, 0.6696, 0.4416], ["O", 0.4438, 0.9321, 0.4797], ["O", 0.555, 0.101, 0.8542], ["O", 0.9968, 0.0623, 0.1816], ["Si", 0.8535, 0.1093, 0.6695], ["O", 0.911, 0.9916, 0.6159], ["O", 0.3658, 0.0252, 0.9276], ["O", 0.7509, 0.0618, 0.163], ["O", 0.9648, 0.6431, 0.1767], ["O", 0.6643, 0.127, 0.3811], ["O", 0.7582, 0.5637, 0.9347], ["O", 0.706, 0.7389, 0.6707], ["Ti", 0.3457, 0.9027, 0.3661], ["O", 0.1019, 0.2503, 0.5934], ["O", 0.1031, 0.4594, 0.2059], ["O", 0.135, 0.2189, 0.1257], ["O", 0.9257, 0.4467, 0.0734], ["O", 0.268, 0.4274, 0.9724], ["O", 0.2726, 0.0405, 0.3626]]}, "run_times": ["r²SCAN and HSE06 on the channel in our DFT code, 2 runs (3 to 12 atoms): 22 to 28 s each on 16 vCPUs (AMD EPYC, Intel Xeon).", "melt, quench and vibrations of the glass with PET-MAD, 6 runs (108 atoms): 1,523 to 1,794 s each on 4 vCPUs (AMD EPYC).", "r²SCAN relaxation of the glass in our DFT code, 6 runs (108 atoms): 120 to 545 s each on 16 vCPUs (AMD EPYC, Intel Xeon).", "levels of the glass in our DFT code, once with HSE06 and twice with dielectric-dependent PBE0, 6 runs (108 atoms): 301 to 599 s each on 16 vCPUs (AMD EPYC, Intel Xeon).", "melt and quench of the film with PET-MAD, 16 runs (132 atoms): 2,053 to 3,005 s each on 4 vCPUs (AMD EPYC).", "relaxation of the sheet on the film with PET-MAD and D3, 16 runs (168 atoms): 246 to 609 s each on 4 vCPUs (AMD EPYC, Intel Xeon).", "r²SCAN+rVV10 relaxation of the stack in our DFT code, 16 runs (168 atoms): 70 to 184 s each on 16 vCPUs (AMD EPYC, Intel Xeon)."]}